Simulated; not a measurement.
{"material": "amorphous Mo₄₇N₃₃W₂₀", "nominal_atomic_percent": {"Mo": 47.0, "N": 33.0, "W": 20.0}, "how_its_cells_were_made": "The learned potential PET-MAD-S 1.6 cooled 6 melts of about 100 atoms (starting temperature 3600 to 4000 K) at 79 to 250 K/ps, with its pressure corrected to DFT's, to 45% of their starting temperature, and then to 300 K in a few ps. VASP, in r²SCAN at one k-point, without spin, then relaxed each glass's atoms and volume at 0 K. Springs keep nitrogen atoms from pairing while a cell is hot, so a real melt might lose that nitrogen as gas. So fast a quench leaves more disorder than a real glass has, and the composition may really crystallise or unmix.", "cell": "Number 2 of 6. One cell's values scatter about the glass's.", "atoms_in_the_cell": {"Mo": 48, "N": 34, "W": 20}, "structure": {"method": "A learned potential's quench, relaxed in r²SCAN by VASP.", "cubic_cell_side_angstrom": 10.994, "positions_angstrom": {"Mo": [[4.0, 7.09, 8.58], [3.41, 1.63, 10.02], [6.5, 4.16, 1.74], [8.08, 10.95, 10.53], [5.79, 1.54, 0.53], [2.51, 4.53, 9.52], [8.51, 8.89, 2.02], [5.29, 4.04, 10.21], [4.35, 10.21, 10.81], [1.15, 6.75, 7.98], [7.82, 0.82, 3.59], [7.53, 3.84, 7.13], [3.29, 9.05, 5.85], [9.33, 5.33, 1.68], [2.68, 3.72, 4.24], [8.5, 9.02, 8.44], [0.77, 1.58, 5.21], [10.22, 8.75, 10.47], [1.76, 4.18, 6.87], [9.1, 6.48, 8.18], [1.3, 5.31, 2.24], [10.23, 4.81, 6.12], [6.25, 1.96, 5.99], [6.34, 6.12, 8.75], [3.3, 6.18, 5.68], [10.67, 4.21, 8.8], [1.44, 1.78, 2.56], [8.1, 4.18, 10.25], [3.41, 3.45, 1.22], [5.37, 10.58, 4.55], [2.84, 7.83, 2.8], [3.88, 0.46, 2.06], [9.22, 2.01, 5.62], [2.31, 10.23, 8.22], [7.63, 8.95, 4.55], [1.53, 1.96, 8.39], [1.21, 7.62, 4.79], [10.63, 3.73, 3.6], [5.44, 8.93, 2.26], [6.39, 1.98, 8.99], [0.1, 0.3, 10.04], [7.68, 10.77, 6.35], [4.95, 10.91, 8.13], [10.5, 0.03, 7.18], [3.4, 1.35, 6.13], [10.05, 10.01, 4.48], [0.69, 3.09, 0.25], [5.28, 6.8, 0.2]], "N": [[6.78, 7.83, 1.22], [3.99, 8.99, 7.8], [4.09, 8.12, 10.43], [10.83, 2.32, 9.51], [0.7, 0.99, 0.85], [10.45, 7.96, 8.6], [5.97, 5.16, 6.89], [3.55, 9.45, 1.74], [6.93, 2.08, 2.09], [1.38, 8.53, 6.77], [9.37, 10.89, 8.93], [4.84, 1.87, 7.55], [1.9, 4.69, 0.43], [9.52, 3.31, 7.21], [9.39, 6.64, 6.07], [9.07, 2.44, 3.58], [0.08, 0.54, 3.52], [9.76, 7.36, 0.87], [9.6, 5.58, 9.92], [4.75, 5.03, 0.95], [1.55, 7.19, 1.25], [7.38, 7.41, 7.61], [4.49, 2.83, 5.16], [6.85, 10.12, 3.06], [6.77, 9.98, 7.93], [6.09, 0.08, 10.11], [9.64, 3.59, 0.69], [1.11, 9.55, 9.97], [1.5, 0.58, 6.89], [3.33, 10.76, 4.71], [2.32, 5.83, 3.96], [3.36, 2.27, 2.88], [0.82, 3.72, 5.18], [3.11, 5.53, 7.67]], "W": [[4.23, 5.62, 2.81], [8.0, 4.14, 4.16], [2.1, 7.93, 10.32], [1.66, 10.27, 3.74], [1.72, 10.23, 0.98], [8.55, 1.99, 1.01], [0.07, 8.23, 2.3], [7.35, 6.39, 5.82], [5.83, 8.52, 6.93], [5.48, 4.68, 4.89], [4.61, 3.89, 7.67], [9.53, 6.86, 4.07], [10.11, 10.95, 1.8], [7.94, 6.8, 10.91], [8.97, 1.92, 8.59], [7.07, 6.51, 2.91], [10.37, 8.4, 6.54], [5.15, 7.66, 4.49], [5.37, 2.39, 3.35], [0.37, 6.07, 10.84]]}}, "density": {"method": "The volume that VASP's r²SCAN gave after the learned potential's quench.", "known_error": "Against 31 measured amorphous metals it was 3% high on average, and its root-mean-square error in a change was 9%.", "g_per_cm3": 10.9}, "resistivity": {"method": "Calculated by the Kubo–Greenwood formula, in r²SCAN without spin, by our plane-wave PAW DFT code, at 500 eV on a shifted 3×3×3 mesh. The formula's delta function is broadened to a half-width of 0.1 eV at 1/e of its height. The conductivity is averaged over the axes. The structure is VASP's relaxed one, with no thermal motion, so the temperature enters only by the Fermi function. Spin–orbit coupling, localisation beyond the cell, and a real sample's impurities, voids and surfaces are left out.", "known_error": "It narrowly missed our bar on 93 measured amorphous metals with under 40% of Mn, Fe and Co. It was about 10% low on average, and the root-mean-square error of the logarithm was 26% (32% among films), against 53% for one constant. By a split made afterwards, the 71 that are based on transition metals give 21% against 28%, with 83% of clearly different pairs in the right order, where our bar is 85%. All ten that measure over 300 µΩ cm came out at 0.4 to 0.7 of that. Only one of the 93 held nitrogen, and none was a boride or phosphide of an early transition metal.", "cautions": ["Some of these results are doubtful; see the notes after them."], "at_300_k_microohm_cm": 192.0, "at_other_broadenings_microohm_cm": {"0.05 eV": 223.0, "0.2 eV": 179.0, "0.4 eV": 170.0}, "notes_on_the_results": {"cautions": ["In this cell, the program found no broadening at which the conductivity is level at 300 K.", "Among the checked alloys that were calculated at 100 to 200 µΩ cm, one constant did as well as this method (22%), so a small difference from another such alloy may not be real."]}}, "density_of_states": {"method": "Our sums over the same levels, in r²SCAN without spin, by our plane-wave PAW DFT code, each broadened by exp(−x²/s²) with s = 0.15 eV, and counting both spins.", "known_error": "It wasn't checked against measurements. A measured Sommerfeld coefficient is larger than the bare one, by the electrons' coupling to vibrations and spins.", "at_the_fermi_level_per_ev_and_atom": 0.5}, "run_times": ["r²SCAN ground state and Kubo–Greenwood sums in our DFT code (102 atoms): 193 s on 16 vCPUs (AMD EPYC)."]}